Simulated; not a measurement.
{"formula": "RhPt2Cu", "space_group": "I4/mmm", "property": "electric field gradients and quadrupole couplings", "method": {"name": "r²SCAN", "program": "dft", "known_error": "These runs use the DFT code's usual PAW data, as the ground state did."}, "notes": ["The gradients are for atoms at rest. Vzz is the tensor's principal value of largest size. A coupling is the size of eQVzz/h, for the isotope's tabulated quadrupole moment Q (Stone, IAEA, INDC(NDS)-0833, 2021).", "Spin–orbit coupling is left out, which can move the gradients at and beside Pt. In our tests it moved some heavy elements' by next to nothing, and Bi's in Bi₂Se₃ by over half.", "We haven't compared a gradient at Pt with measurement, so the known error doesn't cover it.", "The gradients are those of the magnetic state, whose order, uneven filling of the orbitals or slight distortion can give a site a gradient or an asymmetry that the structure's symmetry forbids. Where it makes a site's atoms differ, the largest is given. An NQR line leaves out the hyperfine field of that order, which would split it."], "caution": "Some of these results are doubtful; see the notes after them.", "structure": {"cell": {"a": 3.838, "c": 7.622}, "sites": [["Rh", "2a", 0, 0, 0], ["Pt", "4d", 0, 0.5, 0.25], ["Cu", "2b", 0, 0, 0.5]], "relaxed_in": "r²SCAN", "starting_structure": "a calculated one from the Alexandria database"}, "values": {"sites": {"Rh": {"Vzz_1e21_V_per_m2": 1.78, "asymmetry": 0.0}, "Pt": {"Vzz_1e21_V_per_m2": 2.64, "asymmetry": 0.0, "Vzz_axis": "along c"}, "Cu": {"Vzz_1e21_V_per_m2": 1.37, "asymmetry": 0.0, "isotope": "63Cu", "quadrupole_coupling_size_MHz": 7.31, "highest_NQR_line_MHz": 3.66}}}, "ground_state": {"method": "r²SCAN", "program": "dft", "energy_above_hull_meV_per_atom": 29, "magnetic_order": "ferromagnetic", "kind_of_order_is_decided_in_this_method": false}, "notes_on_the_results": {"notes": ["By Löwdin's projections in the DFT code, Pt's d orbitals hold 8.96 electrons, and dxy + dx²−y² − (dxz + dyz)/2 − dz² is −0.03, with z along the axis of Vzz. These counts move charge from anions to cations, so they compare only between sites with like neighbours, and to about 0.03 electron. A positive imbalance makes Vzz more positive, but uneven p orbitals, which aren't counted, often outweigh it.", "The gradient at Pt is what is left of large parts that cancel.", "At Rh and Cu, a coarser mesh of k-points may change the gradient by up to a quarter, or by 0.04 × 10²¹ V/m² where it is small.", "The remaining notes are on the crystal's structure and ground state.", "The crystal lies 29 meV per atom above another structure of this formula, one from Alexandria in space group Cmmm.", "The magnetic order is undecided, since the lowest states are too close to rank with confidence. DFT often gives a metal weak moments that the real one lacks, so this one's may not be real.", "We don't give the band gap with spin–orbit coupling, which is in doubt."]}, "run_times": {"this_property": ["r²SCAN single point with electric field gradients, 3 runs (4 atoms, 18,000 k-points, spin-polarised): 79 to 94 s each on 16 vCPUs (Intel Xeon), summing to 4.4 min.", "r²SCAN search for the lowest filling of the orbitals with electric field gradients (4 atoms, 18,000 k-points, spin-polarised): 64 s on 16 vCPUs (Intel Xeon).", "r²SCAN single point with electric field gradients on a coarser k-mesh as a check (4 atoms, 6,615 k-points, spin-polarised): 82 s on 4 vCPUs (Intel Xeon).", "r²SCAN single point (4 atoms, 3,456 k-points, spin-polarised): 2.8 min on 4 vCPUs (Intel Xeon).", "Together these used 1.7 vCPU-hours."]}}